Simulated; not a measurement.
{"material": "amorphous Sr₀.₆Mg₀.₄O₁ on 4H-SiC", "family": "amorphous insulators on GaN and silicon carbide", "design": {"channel": "4H-SiC", "host": "Sr", "guest": "Mg", "share": 0.4, "nitrogen": 0}, "what": "one cell of amorphous Sr₀.₆Mg₀.₄O₁", "formula": "Mg22Sr33O55", "method": "Quenched from the melt with the learned potential PET-MAD, which also gave the vibrations, and relaxed with its cell in r²SCAN (our DFT code). The gap with vibrations is from one snapshot, so its difference from the gap at rest is noisy. A gap is at Γ. It passes over one filled level for every 20 anions, and up to as many empty ones that are spread over fewer than ten atoms. The optical permittivity is from r²SCAN in VASP.", "check_against_measurements": {"summary": "Barriers for holes were compared with 18 photoemission values from three groups, mostly of simple oxides on GaN. A change of insulator within one group's values was 0.63 eV off, against 1.03 eV for predicting no change, but among the metal oxides alone it was hardly better than predicting no change. Barriers for electrons failed the same check (1.6 eV off, no better than no change), and oxynitrides, the interface's own dipole and the other properties are unchecked.", "properties": {"barrier for holes": {"bar": "missed, with an error in a change of 0.63 eV, where 0.5 was allowed and predicting no change gives 1.03", "least_change_taken_as_resolved": "0.65 eV"}}, "failed": {"barrier for electrons": "an error in a change of 1.63 eV, against a bar of 0.50 and 1.60 for predicting no change"}}, "known_limit": "Against 12 measured cases on GaN and SiC, ten of this method's conduction edges were within about 0.8 eV, as often high as low. MgO's was about 3 eV too low, and that of an oxide of Al and Ti 1.5 eV too high. So a change in the barrier for electrons between insulators was no better than predicting none.", "caveats": ["By our own rule, a cell is partly crystallised if its cations' strongest Bragg peak is over half a perfect crystal's. Glassy ones have 0.15 to 0.4 of it, and some lie between.", "The hybrid's gaps of these glasses can miss those of real films by about 2 eV either way. Silica's is 9.9 eV against a measured 8.9 (Afanas'ev and Stesmans, 2000), and MgO's barriers on GaN are 2.3 eV for holes and 0.1 for electrons, against a measured 1.2 and 2.8 (Supardan and colleagues, 2019)."], "quench_ps": 13.8, "partly_crystallised": false, "density_g_cm3": 3.838, "optical_permittivity_zz": 3.16, "gap_ev": {"r2scan": 2.781, "hse06": 3.727, "dielectric_dependent_pbe0": 5.027, "dielectric_dependent_pbe0_with_vibrations": 4.716}, "cations": {"Mg": {"anions_around": 4.136, "median_bond_angstrom": 2.001}, "Sr": {"anions_around": 5.182, "median_bond_angstrom": 2.508}}, "largest_force_left_ev_angstrom": 0.037, "structure_from_learned_potential": {"lattice_angstrom": [[12.293, 0.0, 0.0], [0.0, 12.293, 0.0], [0.0, 0.0, 12.293]], "sites_fractional": [["Sr", 0.598, 0.81, 0.3912], ["O", 0.1891, 0.2166, 0.9877], ["Sr", 0.3408, 0.7709, 0.5772], ["Sr", 0.4098, 0.6387, 0.2891], ["Mg", 0.1974, 0.9663, 0.4162], ["Sr", 0.3925, 0.867, 0.1246], ["Sr", 0.9493, 0.3629, 0.1057], ["Mg", 0.5159, 0.4588, 0.4124], ["Mg", 0.1578, 0.922, 0.1562], ["O", 0.5708, 0.6096, 0.4132], ["Mg", 0.9698, 0.5387, 0.3575], ["O", 0.0469, 0.0846, 0.6384], ["Sr", 0.6856, 0.8447, 0.1094], ["Mg", 0.8638, 0.0742, 0.8495], ["Mg", 0.1495, 0.1441, 0.534], ["Mg", 0.1981, 0.6641, 0.0578], ["O", 0.8644, 0.4266, 0.3752], ["Sr", 0.1648, 0.8753, 0.9188], ["Mg", 0.8614, 0.312, 0.8489], ["O", 0.8521, 0.1984, 0.7296], ["O", 0.9176, 0.2088, 0.9626], ["O", 0.0928, 0.2936, 0.5724], ["O", 0.5384, 0.4303, 0.9975], ["Sr", 0.0283, 0.3005, 0.3838], ["O", 0.7637, 0.8797, 0.4813], ["O", 0.3111, 0.7418, 0.9751], ["Mg", 0.7033, 0.428, 0.9808], ["O", 0.2721, 0.0446, 0.5349], ["O", 0.9093, 0.2197, 0.232], ["O", 0.2432, 0.8893, 0.2829], ["O", 0.884, 0.9485, 0.268], ["O", 0.1702, 0.5043, 0.7015], ["O", 0.4282, 0.6345, 0.7267], ["Sr", 0.5686, 0.3391, 0.1817], ["Sr", 0.2581, 0.4738, 0.5281], ["Sr", 0.121, 0.917, 0.6745], ["O", 0.5308, 0.1459, 0.0393], ["Sr", 0.9409, 0.6902, 0.5918], ["O", 0.6891, 0.281, 0.9013], ["O", 0.3151, 0.6406, 0.4457], ["Mg", 0.5342, 0.2755, 0.9411], ["O", 0.4193, 0.1995, 0.2603], ["Sr", 0.2032, 0.3562, 0.8504], ["O", 0.2526, 0.5982, 0.1883], ["Sr", 0.6576, 0.156, 0.7343], ["Sr", 0.0039, 0.5549, 0.8516], ["Sr", 0.9322, 0.6907, 0.155], ["Sr", 0.7815, 0.3715, 0.5454], ["Sr", 0.4281, 0.0115, 0.6398], ["O", 0.0634, 0.0499, 0.1334], ["Mg", 0.8486, 0.8166, 0.3576], ["O", 0.9103, 0.5046, 0.6428], ["O", 0.8172, 0.1985, 0.4501], ["Mg", 0.9827, 0.0795, 0.268], ["O", 0.1486, 0.8365, 0.5065], ["O", 0.6585, 0.1783, 0.2497], ["Sr", 0.4563, 0.8062, 0.8434], ["O", 0.0933, 0.7894, 0.0913], ["Sr", 0.7574, 0.1816, 0.072], ["O", 0.1113, 0.4965, 0.4048], ["O", 0.6425, 0.3704, 0.3806], ["O", 0.7707, 0.6866, 0.7039], ["O", 0.7547, 0.0135, 0.9711], ["Mg", 0.0088, 0.2209, 0.6993], ["O", 0.1823, 0.5316, 0.9572], ["O", 0.5115, 0.0465, 0.8139], ["O", 0.0391, 0.7438, 0.7716], ["Sr", 0.599, 0.6478, 0.6123], ["O", 0.6526, 0.4627, 0.6746], ["Mg", 0.3503, 0.3329, 0.3156], ["Sr", 0.1526, 0.7194, 0.3573], ["Mg", 0.527, 0.0978, 0.1954], ["Sr", 0.2302, 0.1559, 0.1802], ["O", 0.7405, 0.7382, 0.2655], ["O", 0.3993, 0.3, 0.8579], ["Mg", 0.1568, 0.489, 0.251], ["Sr", 0.533, 0.2068, 0.4323], ["O", 0.1014, 0.1039, 0.3786], ["Mg", 0.5931, 0.0177, 0.947], ["O", 0.8248, 0.4719, 0.8852], ["Mg", 0.6697, 0.9263, 0.6088], ["O", 0.0044, 0.0003, 0.8925], ["O", 0.6067, 0.0722, 0.5577], ["O", 0.2941, 0.8721, 0.7539], ["Mg", 0.7816, 0.5315, 0.7395], ["Sr", 0.8716, 0.0599, 0.5727], ["O", 0.5317, 0.8401, 0.5899], ["Mg", 0.0561, 0.1299, 0.9857], ["O", 0.9467, 0.6932, 0.3801], ["O", 0.0096, 0.522, 0.1991], ["Sr", 0.4971, 0.4607, 0.7914], ["O", 0.8363, 0.7655, 0.0112], ["O", 0.4051, 0.3565, 0.4647], ["Sr", 0.3366, 0.4504, 0.0748], ["O", 0.5362, 0.8805, 0.999], ["Sr", 0.2437, 0.6502, 0.8002], ["Sr", 0.7311, 0.0408, 0.3564], ["Sr", 0.8431, 0.8174, 0.8265], ["O", 0.2683, 0.9858, 0.0522], ["Mg", 0.0455, 0.4252, 0.6496], ["Sr", 0.3519, 0.1123, 0.9242], ["Mg", 0.7816, 0.2865, 0.3167], ["O", 0.2141, 0.3443, 0.2358], ["O", 0.7722, 0.9794, 0.7265], ["O", 0.7523, 0.3996, 0.1325], ["Sr", 0.7239, 0.542, 0.2943], ["O", 0.016, 0.3501, 0.7919], ["O", 0.5586, 0.9469, 0.2484], ["O", 0.4401, 0.4561, 0.2597], ["Sr", 0.9195, 0.9372, 0.0625]]}, "structure_after_r2scan": {"lattice_angstrom": [[12.257, 0.236, 0.017], [0.236, 12.319, -0.157], [0.017, -0.157, 12.346]], "sites_fractional": [["Sr", 0.6025, 0.8088, 0.3936], ["O", 0.1881, 0.2023, 0.9728], ["Sr", 0.3444, 0.7638, 0.5879], ["Sr", 0.3957, 0.6461, 0.3038], ["Mg", 0.2213, 0.9757, 0.4142], ["Sr", 0.4091, 0.8651, 0.1314], ["Sr", 0.9428, 0.3624, 0.1023], ["Mg", 0.514, 0.4558, 0.4067], ["Mg", 0.1692, 0.9267, 0.1661], ["O", 0.5647, 0.6114, 0.4149], ["Mg", 0.9673, 0.5407, 0.3591], ["O", 0.0644, 0.0823, 0.6359], ["Sr", 0.6994, 0.8515, 0.1159], ["Mg", 0.8679, 0.072, 0.8443], ["Mg", 0.1575, 0.1487, 0.5299], ["Mg", 0.1989, 0.6761, 0.0624], ["O", 0.8598, 0.4342, 0.3796], ["Sr", 0.1854, 0.8919, 0.9316], ["Mg", 0.8603, 0.3082, 0.8466], ["O", 0.8579, 0.1941, 0.725], ["O", 0.9158, 0.2045, 0.9578], ["O", 0.0914, 0.2948, 0.5757], ["O", 0.5346, 0.4283, 0.9953], ["Sr", 0.0144, 0.2991, 0.3913], ["O", 0.7671, 0.88, 0.4838], ["O", 0.318, 0.7412, 0.9809], ["Mg", 0.698, 0.4211, 0.9798], ["O", 0.3058, 0.0825, 0.5069], ["O", 0.9145, 0.2234, 0.2287], ["O", 0.2588, 0.88, 0.2863], ["O", 0.8841, 0.9465, 0.2652], ["O", 0.1658, 0.5002, 0.7094], ["O", 0.4222, 0.6335, 0.7323], ["Sr", 0.5678, 0.3327, 0.1839], ["Sr", 0.2448, 0.4663, 0.5296], ["Sr", 0.1063, 0.9073, 0.6891], ["O", 0.5377, 0.1432, 0.0347], ["Sr", 0.9139, 0.6835, 0.5983], ["O", 0.6889, 0.2752, 0.8957], ["O", 0.3022, 0.6342, 0.4601], ["Mg", 0.5355, 0.2727, 0.9396], ["O", 0.4157, 0.2028, 0.2511], ["Sr", 0.2002, 0.3583, 0.8602], ["O", 0.2397, 0.6115, 0.1973], ["Sr", 0.6586, 0.1578, 0.7259], ["Sr", 0.9891, 0.5652, 0.8644], ["Sr", 0.9415, 0.6996, 0.1636], ["Sr", 0.7699, 0.3704, 0.5383], ["Sr", 0.4229, 0.0029, 0.6473], ["O", 0.068, 0.0499, 0.1296], ["Mg", 0.8517, 0.8195, 0.3598], ["O", 0.8991, 0.4994, 0.6468], ["O", 0.8291, 0.1972, 0.4457], ["Mg", 0.9827, 0.0792, 0.2661], ["O", 0.183, 0.8604, 0.5163], ["O", 0.6657, 0.1706, 0.2407], ["Sr", 0.4575, 0.7962, 0.8505], ["O", 0.0981, 0.8034, 0.0914], ["Sr", 0.7604, 0.176, 0.0674], ["O", 0.1097, 0.4821, 0.3942], ["O", 0.6444, 0.3713, 0.3707], ["O", 0.7525, 0.6817, 0.7167], ["O", 0.7642, 0.0044, 0.9627], ["Mg", 0.0156, 0.2181, 0.7015], ["O", 0.1753, 0.5454, 0.9609], ["O", 0.521, 0.0432, 0.8085], ["O", 0.0213, 0.7369, 0.7613], ["Sr", 0.5901, 0.642, 0.6145], ["O", 0.6447, 0.4578, 0.6769], ["Mg", 0.3481, 0.3471, 0.2994], ["Sr", 0.1519, 0.7301, 0.3742], ["Mg", 0.5311, 0.0976, 0.1906], ["Sr", 0.2281, 0.1666, 0.1671], ["O", 0.7471, 0.7365, 0.2676], ["O", 0.4007, 0.2939, 0.855], ["Mg", 0.1482, 0.4927, 0.2402], ["Sr", 0.463, 0.1768, 0.4413], ["O", 0.1055, 0.1011, 0.3767], ["Mg", 0.6021, 0.0122, 0.9405], ["O", 0.8177, 0.4677, 0.8882], ["Mg", 0.6705, 0.9273, 0.6089], ["O", 0.0127, 0.9963, 0.8846], ["O", 0.5989, 0.0691, 0.5535], ["O", 0.2932, 0.8787, 0.7615], ["Mg", 0.7713, 0.5246, 0.7457], ["Sr", 0.8851, 0.0587, 0.5686], ["O", 0.5338, 0.8377, 0.5919], ["Mg", 0.0543, 0.1268, 0.979], ["O", 0.9549, 0.6986, 0.3919], ["O", 0.9954, 0.5226, 0.1984], ["Sr", 0.4898, 0.4563, 0.7917], ["O", 0.8487, 0.7591, 0.0124], ["O", 0.3958, 0.3617, 0.4517], ["Sr", 0.3433, 0.4714, 0.0753], ["O", 0.5505, 0.8768, 0.9973], ["Sr", 0.2317, 0.6489, 0.8025], ["Sr", 0.72, 0.0479, 0.3696], ["Sr", 0.8272, 0.8197, 0.8318], ["O", 0.286, 0.9895, 0.0652], ["Mg", 0.0387, 0.4237, 0.6617], ["Sr", 0.3615, 0.1102, 0.9236], ["Mg", 0.7784, 0.2806, 0.3115], ["O", 0.2276, 0.3607, 0.1982], ["O", 0.7793, 0.9802, 0.7189], ["O", 0.7474, 0.3905, 0.1288], ["Sr", 0.7202, 0.5368, 0.2856], ["O", 0.0152, 0.3472, 0.7987], ["O", 0.5593, 0.9484, 0.2514], ["O", 0.442, 0.4662, 0.2545], ["Sr", 0.9341, 0.9313, 0.0553]]}, "run_times": ["r²SCAN and HSE06 on the channel's crystal in our DFT code (8 atoms): 8 s on 16 vCPUs (Intel Xeon).", "melt, quench and vibrations of the glass with PET-MAD, 6 runs (110 atoms): 2,054 to 2,183 s each on 4 vCPUs (AMD EPYC).", "r²SCAN relaxation of the glass in our DFT code, 6 runs (110 atoms): 175 to 475 s each on 16 vCPUs (Intel Xeon).", "levels of the glass in our DFT code, once with HSE06 and twice with dielectric-dependent PBE0, 6 runs (110 atoms): 543 to 768 s each on 16 vCPUs (Intel Xeon).", "melt and quench of the insulator on the channel with PET-MAD, 10 runs (284 atoms): 494 to 1,545 s each on 16 vCPUs (AMD EPYC, Intel Xeon).", "r²SCAN relaxation of the stack in our DFT code, 10 runs (380 atoms): 333 to 2,062 s each on 16 vCPUs (Intel Xeon)."]}